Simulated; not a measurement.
{"formula": "Zr2V3Mo", "space_group": "R-3m", "property": "optical response and colour of a metal", "method": {"name": "r²SCAN", "program": "dft", "known_error": "In our tests on 21 metals, its reflectance near 633 nm missed the measured one by 4 percentage points in the median, but by 19 to 28 in copper, TiN and AuAl₂, and in an earlier test by 38 in VN."}, "notes": ["The spectrum is that of independent particles, without local fields or spin–orbit coupling. The free electrons' damping isn't calculated, but taken as 0.1 eV. The transitions between bands are smeared by 0.1 eV, and their lifetimes, which would smooth peaks and dips, are left out.", "A reflectance is a flat surface's at normal incidence, and the colour is that of its mirror reflection in daylight. They and ε are means over polarisations. The film is free-standing and has that mean ε, and the sunlight is AM1.5G. The sphere is far smaller than the wavelength, and a value for a range is a mean over photon energy.", "These are the figures of the magnetic order that is given, and can change much with that order. The plasma energy and colour can be far off if the moments are false. Its magnetic order, with its orbitals, has less symmetry than the structure, and so adds to any difference between polarisations. Domains, or warmth, would average that part out.", "The lowest plasmon is taken as the first energy at which ε₁ rises through zero with an ε₂ under 2, or under 5 if that zero is sharp. The strongest peak of energy loss can lie far higher. Over 8 eV ε₁ often grazes zero, so the plasmon can be many eV wide, and another zero could have counted. Its energy hasn't been tested against measurement."], "caution": "The crystal's structure or ground state is in some doubt; see the notes after the results.", "structure": {"cell": {"a": 5.368, "c": 12.264}, "sites": [["Zr", "6c", 0, 0, 0.3743], ["V", "9d", 0.5, 0, 0.5], ["Mo", "3a", 0, 0, 0]], "relaxed_in": "r²SCAN", "starting_structure": "a calculated one from the Alexandria database"}, "values": {"unscreened_plasma_energy_of_free_electrons_eV": 3.73, "least_unscreened_plasma_energy_over_polarisations_eV": 3.59, "polarisation_of_plasmon_and_onset": "none, as they are those of the mean ε", "lowest_plasmon_eV": 10.09, "interband_onset_eV": null, "reflectance_percent": {"450 nm": 62, "550 nm": 64, "633 nm": 62, "650 nm": 62}, "permittivity_at_633_nm": {"ε1": 1.5, "ε2": 37}, "interband_ε2": {"0.5 eV": 87, "0.75 eV": 59, "1 eV": 45, "1.25 eV": 39, "1.5 eV": 37, "2 eV": 37, "3 eV": 20, "5 eV": 11}, "colour_CIELAB": {"L*": 84, "a*": -1, "b*": 1, "C*": 2}, "sunlight_absorbed_by_an_opaque_piece_percent": 36, "daylight_through_a_10_nm_film_percent": 12, "width_of_hyperbolic_range_eV": 0.0, "absorption_of_a_small_sphere_in_water_um2_per_um3": {"400 to 700 nm": 10, "700 to 1350 nm": 3.6}, "mean_interband_ε2_from_800_to_2500_nm": 51}, "ground_state": {"method": "r²SCAN", "program": "dft", "energy_above_hull_meV_per_atom": 15, "magnetic_order": "ferrimagnetic"}, "notes_on_the_results": {"notes": ["The free electrons' plasma energy is 3.73 eV (3.6 across c and 4.0 along c). The mean ε₁ first rises through zero at 1.06 eV, but with an ε₂ of 44 that is too damped to count as a plasmon. The lowest zero that is sharp, or has little loss, is the plasmon at 10.09 eV.", "The mean ε₂ of the transitions between bands is already over 1 at 0.3 eV, the lowest energy that is looked at, so no onset is given. A clear window, in which it stays under 1 just above the plasmon, is looked for only where the plasmon lies under 5 eV.", "At 633 nm, depending on the polarisation, it reflects 62% across c and 64% along c, a contrast of 3 points by the unrounded values.", "The absorption of a small sphere of it in water has no strong, clear peak between 0.5 and 5 eV, but rises to 49 μm² per μm³ by 5 eV. The sphere's plasmon needs ε₁ near −3.5 and a small ε₂.", "From 0.98 eV to 1.12 eV, ε₁ is negative for one polarisation and positive for another, and that is the widest of several such stretches. But to count as hyperbolic it has to be larger in size than ε₂ in both, and no such range is 0.05 eV wide. Within that stretch it comes nearest at 1.05 eV, where ε is −1.2 + 42i across c and 1.2 + 48i along c.", "The remaining notes are on the crystal's structure and ground state.", "DFT often gives a metal weak moments that the real one lacks, so this one's may not be real."]}, "run_times": {"this_property": ["r²SCAN single point with independent-particle optics (6 atoms, 810 k-points, 61 empty bands, spin-polarised): 8.5 min on 16 vCPUs (AMD EPYC)."]}}